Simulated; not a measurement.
{"formula": "Ca2HfSnN4", "space_group": "P2/m", "property": "surface energy and band edges", "of": {"face": "(3 1 -1)", "termination": "N (out of Ca2HfSnN4), with Ca2HfSnN3 (out of Ca2HfSnN4) at 1.65 Å and Ca2HfSnN4 at 3.29 Å beneath it as cut"}, "method": {"name": "r²SCAN on a slab, with HSE06 for the band edges that are marked so", "program": "dft", "known_error": "In our tests on ten faces, ionisation energies were on average 0.4 eV off in HSE06 and 0.8 in r²SCAN, and up to 1.1 and 1.7 too low (MgO), and seven faces' affinities 0.3 and 0.4 eV off on average, and up to 0.9 and 1.2; the surface energy is untested."}, "notes": ["The band edges are the crystal's own, and leave out the face's states in the gap.", "The cut isn't flat, but goes round some atoms.", "The cut breaks 15.8 Ca–N (2.44 to 2.51 Å), 12.6 Sn–N (2.24 to 2.33 Å) and 3.2 Hf–N (2.23 Å) bonds per nm², for the two new faces together.", "The slab is bare and stoichiometric. A learned potential (PET-OMat) chose its cut and starting positions, from which r²SCAN relaxed it, with its middle held. A reconstruction may have been missed.", "The values leave out spin–orbit coupling.", "The remaining notes are on the crystal's structure and ground state.", "The gap in r²SCAN is typically 20 to 30% too narrow, by our tests."], "caution": "Some of these results are doubtful; see the notes after them.", "values": {"surface_energy_J_per_m2": 1.66, "ionisation_energy_eV": 3.99, "electron_affinity_eV": 2.41, "ionisation_energy_hse06_eV": 4.35, "electron_affinity_hse06_eV": 2.09, "gap_at_face_eV": 0.46, "filled_surface_states_above_valence_top_eV": 0.93, "empty_surface_states_below_conduction_bottom_eV": 0.19, "tensile_surface_stress_averaged_over_directions_N_per_m": -1.2, "outer_atoms_move_out_from_slab_middle_A": {"N": -0.95}}, "structure": {"cell": {"a": 5.728, "b": 3.281, "c": 5.915, "beta": 109.63}, "sites": [["Ca", "1a", 0, 0, 0], ["Ca", "1e", 0.5, 0.5, 0], ["Hf", "1f", 0, 0.5, 0.5], ["Sn", "1g", 0.5, 0, 0.5], ["N", "2m", 0.2302, 0, 0.719], ["N", "2n", 0.2607, 0.5, 0.2854]], "relaxed_in": "r²SCAN", "starting_structure": "a calculated one from the Alexandria database", "slab": {"atoms": 88, "thickness_A": 18.2, "surface_cell": {"a": 6.76, "b": 9.39, "gamma": 91.9}}}, "ground_state": {"method": "r²SCAN", "program": "dft", "energy_above_hull_meV_per_atom": 46, "magnetic_order": "none"}, "notes_on_the_results": {"notes": ["Relaxing forms new N–N bonds of 1.24 Å.", "It moves N atoms by up to 1.7 Å, so the values are of a face that has rearranged, and may no longer end as it was cut."]}, "run_times": {"this_property": ["The learned potential PET-OMat, first guess at the structure, which DFT may not use (8 atoms): 15 s on 4 vCPUs (AMD EPYC).", "The learned potential PET-OMat, screening and relaxations of candidate slabs, 3 runs (at most 128 atoms): from 47 s (1 face) to 3.1 min (14 faces) on 16 vCPUs (AMD EPYC), summing to 5.3 min.", "r²SCAN single point, 7 runs (cell with vacuum): from 17 s (40 atoms, 21 k-points) to 1.8 min (88 atoms, 15 k-points) on 16 vCPUs, summing to 5.2 min.", "r²SCAN single point, 6 runs: from 8 s (8 atoms, 126 k-points) to 31 s (40 atoms, 4 k-points, cell with vacuum) on 4 vCPUs (Intel Xeon), summing to 2.1 min.", "r²SCAN relaxation in a fixed cell, 6 runs (cell with vacuum): from 10 s (24 atoms, 15 k-points, 5 steps) to 2.7 min (56 atoms, 6 k-points, 12 steps) on 16 vCPUs, summing to 6.6 min.", "r²SCAN single point with band energies, 3 runs (cell with vacuum): from 47 s (40 atoms, 21 k-points, bands at 28 k-points) to 1.8 min (64 atoms, 12 k-points, bands at 20 k-points) on 16 vCPUs, summing to 4.1 min.", "r²SCAN single point with band energies, 2 runs (8 atoms, bands at 1 k-point): 6 s (72 k-points) and 7 s (96 k-points) on 4 vCPUs (Intel Xeon).", "HSE06 single point with band energies (8 atoms, 96 k-points, bands at 2 k-points): 17 s on 16 vCPUs (AMD EPYC).", "HSE06 single point, 3 runs (cell with vacuum): from 64 s (40 atoms, 4 k-points) to 4.6 min (56 atoms, 6 k-points) on 16 vCPUs (Intel Xeon), summing to 7.4 min.", "Together these used 7.9 vCPU-hours.", "These runs were for 3 cuts of its faces together."]}}